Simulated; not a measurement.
{"formula": "Li2SrTa2O7", "space_group": "I4/mmm", "property": "dielectric response", "method": {"name": "r²SCAN perturbation theory, at 0 K", "program": "dft", "known_error": "In our tests against measurements, in r²SCAN, electronic permittivities under 5, in transition metals' compounds, were typically 10% off (4 crystals), and static ones over 40 were from 6 to 130% too high, the largest worst (8, mostly measured at room temperature)."}, "notes": ["The indices and the reflectance, at normal incidence, hold well below the gap and above the vibrations, and the polarisability is by Clausius and Mossotti's relation. A single permittivity is a mean over directions, and the single index and the reflectance follow from the mean electronic permittivity. The principal indices are listed lowest first, and the birefringence is their spread.", "Tensors have x along a and y in the plane of a and b, and a Born tensor is that of the atom at its site's listed position, with a row for each direction of the field. An element's sites are numbered in the structure's order.", "The listed frequencies are harmonic, at Γ and transverse, with each degenerate set given once. Stability away from Γ wasn't calculated.", "The values leave out spin–orbit coupling.", "The remaining notes are on the crystal's structure and ground state.", "The gap in r²SCAN is typically 20 to 30% too narrow, by our tests."], "caution": "Some of these results are doubtful; see the notes after them.", "structure": {"cell": {"a": 3.948, "c": 18.17}, "sites": [["Li", "4d", 0, 0.5, 0.25], ["Sr", "2a", 0, 0, 0], ["Ta", "4e", 0, 0, 0.3846], ["O", "2b", 0, 0, 0.5], ["O", "4e", 0, 0, 0.2816], ["O", "8g", 0, 0.5, 0.1047]], "relaxed_in": "r²SCAN", "starting_structure": "a calculated one from the Materials Project"}, "values": {"static_permittivity": 52.4, "electronic_permittivity": 4.23, "ionic_permittivity": 48.2, "refractive_index": 2.06, "principal_refractive_indices": [2.006, 2.082, 2.082], "birefringence": 0.076, "reflectance_below_the_gap": 0.12, "electronic_polarisability_Å3_per_formula_unit": 17.5, "static_permittivity_tensor": [[65.0, 0, 0], [0, 65.0, 0], [0, 0, 27.3]], "electronic_permittivity_tensor": [[4.34, 0, 0], [0, 4.34, 0], [0, 0, 4.02]], "born_charges_e": [{"site": "Li", "mean": 1.13, "tensor": [[1.02, 0, 0], [0, 1.02, 0], [0, 0, 1.34]]}, {"site": "Sr", "mean": 2.41, "tensor": [[2.53, 0, 0], [0, 2.53, 0], [0, 0, 2.16]]}, {"site": "Ta", "mean": 7.28, "tensor": [[7.74, 0, 0], [0, 7.74, 0], [0, 0, 6.36]]}, {"site": "O1", "mean": -2.81, "tensor": [[-2.05, 0, 0], [0, -2.05, 0], [0, 0, -4.35]]}, {"site": "O2", "mean": -2.25, "tensor": [[-1.52, 0, 0], [0, -1.52, 0], [0, 0, -3.7]]}, {"site": "O3", "mean": -2.98, "tensor": [[-5.83, 0, 0], [0, -1.65, 0], [0, 0, -1.45]]}], "infrared_active_frequencies_cm-1": [116, 136, 157, 190, 208, 277, 348, 420, 561, 599, 788], "permittivity_that_each_adds": [11.6, 21.8, 0.07, 6.79, 3.13, 1.68, 0.72, 0.2, 0.65, 1.46, 0.04], "other_optical_frequencies_cm-1": [72, 135, 190, 197, 258, 311, 348, 402, 428, 586, 785], "highest_polar_longitudinal_frequency_cm-1": 838}, "measured": ["Measured on SrLi2Ta2O7 (Cmcm): static permittivity 24.2 (powder, microwave dielectric measurement)."], "ground_state": {"method": "r²SCAN", "program": "dft", "energy_above_hull_meV_per_atom": 0, "magnetic_order": "none"}, "notes_on_the_results": {"notes": ["The k-mesh may be coarse for the vibrations. It wasn't refined further, since a small error in their forces would change the static permittivity by under 4%.", "Of the 48.2 that the ions add to the mean permittivity, 21.8 comes from the vibration at 136 cm⁻¹ (kinetic energy 44% O, 35% Ta and 13% Sr), 11.6 from that at 116 cm⁻¹ (71% Sr and 23% O) and 6.79 from that at 190 cm⁻¹ (53% O and 41% Li). The polar vibrations' mean frequency, weighted by what each adds and taken over inverse squares, is 143 cm⁻¹.", "The lowest optical vibration's kinetic energy is 96% Ta, and the highest one's 96% O.", "The structure's symmetry forbids piezoelectricity."]}, "run_times": {"this_property": ["r²SCAN DFPT Γ-point phonons, permittivity and Born charges with their ground state (12 atoms, 64 k-points, further k-points of its own for the field's response): 51 s on 4 vCPUs (Intel Xeon Platinum 8488C)."]}}